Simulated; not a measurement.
{"series": "β-Hydride elimination from iPr in B(iPr)Z2, in the gas", "what_changes": "the ligand Z, which stays", "about": "These values are gathered from the members' own records, and the series may have further members that aren't given here. A pair of members is compared in the methods that have both. The methods disagree on it if two put it in opposite orders, each by more than any stated margin, and it's otherwise too close to tell if one is within that margin. Signs are counted likewise. A percentage is null where the mean size is within the margin. Agreement between methods doesn't show that they're right.", "quantities": [{"quantity": "the reaction's enthalpy at 298 K, in kJ/mol", "methods_and_checks": ["Single points, in Gaussian bases, on PBE0-D3(BJ) structures, with shared vibrational and spin–orbit terms. CCSD(T) is in a triple-zeta basis, with MP2's correction to quadruple zeta. A member may never have been made. The check that follows covers only the members that are marked as within it. On 16 measured enthalpies of reductive elimination (of H2, CH4, SiH4 or a halogen, mostly from groups 13 and 14), ωB97M-V is off by a mean of 11 kJ/mol (3.7%), and passes the marks that were set beforehand."], "members": [{"member": "BH2(iPr) (Z = H)", "ωB97M-V": 126.4, "PBE0-D3(BJ)": 139.6, "r²SCAN-D4": 131.4, "ωB97M(2)": 126.0, "CCSD(T)": 119.6}, {"member": "BMe2(iPr) (Z = Me)", "ωB97M-V": 121.4, "PBE0-D3(BJ)": 131.6, "r²SCAN-D4": 123.9, "ωB97M(2)": 122.3, "CCSD(T)": 118.5}, {"member": "B(iPr)3 (Z = iPr, isopropyl)", "ωB97M-V": 121.3, "PBE0-D3(BJ)": 130.4, "r²SCAN-D4": 121.2, "ωB97M(2)": 121.5, "CCSD(T)": 118.7}, {"member": "B(iPr)Cl2 (Z = Cl)", "ωB97M-V": 130.2, "PBE0-D3(BJ)": 140.7, "r²SCAN-D4": 132.6, "ωB97M(2)": 131.5, "CCSD(T)": 126.2}], "agreement": {"margin": 4.0, "all methods": {"on_each_member's_sign": {"agree": 4, "disagree": 0}, "on_each_pair's_order": {"agree": 2, "disagree": 0, "too_close_to_tell": 4}}, "PBE0-D3(BJ) against ωB97M-V": {"on_each_member's_sign": {"agree": 4, "disagree": 0}, "on_each_pair's_order": {"agree": 4, "disagree": 0, "too_close_to_tell": 2}, "mean_difference": 10.7, "mean_absolute_difference_as_percent_of_the_mean_size": 8.6, "mean_absolute_difference_in_changes_between_members_as_percent_of_their_mean_size": 39.7}, "r²SCAN-D4 against ωB97M-V": {"on_each_member's_sign": {"agree": 4, "disagree": 0}, "on_each_pair's_order": {"agree": 4, "disagree": 0, "too_close_to_tell": 2}, "mean_difference": 2.45, "mean_absolute_difference_as_percent_of_the_mean_size": 2.0, "mean_absolute_difference_in_changes_between_members_as_percent_of_their_mean_size": 48.6}, "ωB97M(2) against ωB97M-V": {"on_each_member's_sign": {"agree": 4, "disagree": 0}, "on_each_pair's_order": {"agree": 3, "disagree": 0, "too_close_to_tell": 3}, "mean_difference": 0.5, "mean_absolute_difference_as_percent_of_the_mean_size": 0.6, "mean_absolute_difference_in_changes_between_members_as_percent_of_their_mean_size": 18.3}, "CCSD(T) against ωB97M-V": {"on_each_member's_sign": {"agree": 4, "disagree": 0}, "on_each_pair's_order": {"agree": 2, "disagree": 0, "too_close_to_tell": 4}, "mean_difference": -4.07, "mean_absolute_difference_as_percent_of_the_mean_size": 3.3, "mean_absolute_difference_in_changes_between_members_as_percent_of_their_mean_size": 43.2}}}, {"quantity": "the saddle point's enthalpy over the separate reactants at 298 K, in kJ/mol", "methods_and_checks": ["Single points, in Gaussian bases, on PBE0-D3(BJ) structures, with shared vibrational and spin–orbit terms. CCSD(T) is in a triple-zeta basis, with MP2's correction to quadruple zeta. A member may never have been made. The check that follows covers only the members that are marked as within it. A check on 9 measured activation energies (of β-hydride elimination from alkyls of B, Al and Ga, and of the decay of SiH4, Si2H6 and GeH4) missed its marks, as only 5 gave a saddle in PBE0. With ωB97M-V added for such saddles, 9 of the same cases give one, and ωB97M-V is off by a mean of 10 kJ/mol (6.3%), and most on Si2H6, whose saddle lies under its products. Its changes between like molecules are 83% off, and too few are clear for a verdict."], "members": [{"member": "BMe2(iPr) (Z = Me)", "note": "It's within the check.", "ωB97M-V": 135.2, "PBE0-D3(BJ)": 129.0, "r²SCAN-D4": 126.0, "ωB97M(2)": 137.0, "CCSD(T)": 136.0}, {"member": "B(iPr)3 (Z = iPr, isopropyl)", "note": "It's within the check.", "ωB97M-V": 129.5, "PBE0-D3(BJ)": 127.8, "r²SCAN-D4": 122.5, "ωB97M(2)": 131.6, "CCSD(T)": 130.5}, {"member": "B(iPr)Cl2 (Z = Cl)", "note": "It's within the check.", "ωB97M-V": 168.9, "PBE0-D3(BJ)": 162.0, "r²SCAN-D4": 162.8, "ωB97M(2)": 174.8, "CCSD(T)": 176.4}], "agreement": {"margin": 4.0, "all methods": {"on_each_member's_sign": {"agree": 3, "disagree": 0}, "on_each_pair's_order": {"agree": 2, "disagree": 0, "too_close_to_tell": 1}}, "PBE0-D3(BJ) against ωB97M-V": {"on_each_member's_sign": {"agree": 3, "disagree": 0}, "on_each_pair's_order": {"agree": 2, "disagree": 0, "too_close_to_tell": 1}, "mean_difference": -4.93, "mean_absolute_difference_as_percent_of_the_mean_size": 3.4, "mean_absolute_difference_in_changes_between_members_as_percent_of_their_mean_size": 13.2}, "r²SCAN-D4 against ωB97M-V": {"on_each_member's_sign": {"agree": 3, "disagree": 0}, "on_each_pair's_order": {"agree": 2, "disagree": 0, "too_close_to_tell": 1}, "mean_difference": -7.43, "mean_absolute_difference_as_percent_of_the_mean_size": 5.1, "mean_absolute_difference_in_changes_between_members_as_percent_of_their_mean_size": 7.9}, "ωB97M(2) against ωB97M-V": {"on_each_member's_sign": {"agree": 3, "disagree": 0}, "on_each_pair's_order": {"agree": 3, "disagree": 0}, "mean_difference": 3.27, "mean_absolute_difference_as_percent_of_the_mean_size": 2.3, "mean_absolute_difference_in_changes_between_members_as_percent_of_their_mean_size": 10.4}, "CCSD(T) against ωB97M-V": {"on_each_member's_sign": {"agree": 3, "disagree": 0}, "on_each_pair's_order": {"agree": 3, "disagree": 0}, "mean_difference": 3.1, "mean_absolute_difference_as_percent_of_the_mean_size": 2.1, "mean_absolute_difference_in_changes_between_members_as_percent_of_their_mean_size": 17.0}}}]}